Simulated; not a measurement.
{"formula": "GeO", "space_group": "Pmn2_1", "property": "Seebeck coefficient against doping and temperature", "of": {"carriers": "holes"}, "method": {"name": "Boltzmann equation at a constant relaxation time, on r²SCAN's bands with spin–orbit coupling and without rVV10", "program": "The DFT code and BoltzTraP2 26.3.1", "known_error": "In our only tests with gaps over 1 eV in r²SCAN, on three oxides and TiCoSb, whose gaps reach 2.2 eV, it fell short of all 14 measured coefficients, typically by a third."}, "notes": ["BoltzTraP2 interpolated the bands from 517 k-points that symmetry leaves distinct, and misses further points near the edges by about 1 meV.", "Each mass is that of one parabolic band with as many holes and the same conductivity or Seebeck coefficient.", "The values without an axis are for grains of all orientations side by side.", "While one sign of carrier conducts, the coefficient depends on how the relaxation time changes with energy, and not on its length. The second set of values has scattering in proportion to the density of states, which in doped crystals missed measurements by more, nearly always falling short, and sometimes had the wrong sign.", "The highest power factor is sought among the dopings of 10¹⁷ to 10²¹ per cm³ that give the coefficient the carriers' own sign, and leave the Fermi level within 0.5 eV of the gap.", "Doping only moves the Fermi level in the static crystal's bands, which is crude at 10²¹ per cm³. Phonon drag and polarons are left out, and whether the crystal can be so doped or so heated isn't calculated.", "The remaining notes are on the crystal's structure and ground state.", "The gap in r²SCAN+rVV10 is typically 20 to 30% too narrow, by our tests."], "caution": "Some of these results are doubtful; see the notes after them.", "structure": {"cell": {"a": 2.962, "b": 4.49, "c": 4.608}, "sites": [["Ge", "2a", 0, 0.2353, 0], ["O", "2a", 0, 0.988, 0.3402]], "relaxed_in": "r²SCAN+rVV10", "starting_structure": "a calculated one from the Alexandria database"}, "values": {"net_doping_per_cm3": [1e+18, 1e+19, 1e+20, 1e+21], "seebeck_coefficient_microvolt_per_K": {"300 K": [475, 280, 112, 30], "600 K": [569, 372, 186, 59], "900 K": [622, 428, 237, 84]}, "seebeck_coefficient_with_scattering_by_density_of_states_microvolt_per_K": {"300 K": [421, 230, 76, 18], "600 K": [514, 318, 137, 34], "900 K": [565, 371, 182, 50]}, "seebeck_coefficient_by_axis_microvolt_per_K": {"a": {"300 K": [475, 280, 112, 28], "600 K": [568, 371, 184, 57], "900 K": [613, 425, 234, 85]}, "b": {"300 K": [474, 280, 111, 30], "600 K": [568, 371, 185, 58], "900 K": [620, 426, 235, 83]}, "c": {"300 K": [475, 280, 112, 31], "600 K": [570, 373, 188, 59], "900 K": [625, 430, 239, 84]}}, "conductivity_over_relaxation_time_1e18_per_ohm_m_s": {"300 K": [0.058, 0.58, 5.7, 50], "600 K": [0.056, 0.56, 5.5, 49], "900 K": [0.054, 0.54, 5.3, 48]}, "conductivity_over_relaxation_time_by_axis_1e18_per_ohm_m_s": {"a": {"300 K": [0.03, 0.29, 2.9, 23], "600 K": [0.028, 0.28, 2.8, 23], "900 K": [0.027, 0.27, 2.7, 23]}, "b": {"300 K": [0.047, 0.47, 4.6, 38], "600 K": [0.045, 0.45, 4.4, 38], "900 K": [0.043, 0.43, 4.2, 37]}, "c": {"300 K": [0.098, 0.98, 9.6, 87], "600 K": [0.095, 0.95, 9.4, 85], "900 K": [0.093, 0.92, 9.1, 83]}}, "undoped_seebeck_coefficient_microvolt_per_K": {"600 K": -76, "900 K": -60}, "undoped_seebeck_coefficient_with_scattering_by_density_of_states_microvolt_per_K": {"600 K": 194, "900 K": 128}, "undoped_seebeck_coefficient_by_axis_microvolt_per_K": {"a": {"600 K": -585, "900 K": -445}, "b": {"600 K": -142, "900 K": -99}, "c": {"600 K": 322, "900 K": 234}}, "undoped_conductivity_over_relaxation_time_1e18_per_ohm_m_s": {"600 K": 4.7e-05, "900 K": 0.0051}, "undoped_conductivity_over_relaxation_time_by_axis_1e18_per_ohm_m_s": {"a": {"600 K": 4.2e-05, "900 K": 0.0045}, "b": {"600 K": 4e-05, "900 K": 0.0042}, "c": {"600 K": 6e-05, "900 K": 0.0065}}, "undoped_carriers_of_each_sign_per_cm3": {"600 K": 410000000000000.0, "900 K": 4.5e+16}, "fermi_level_below_the_valence_band_top_eV": {"300 K": [-0.08, -0.01, 0.08, 0.36], "600 K": [-0.21, -0.09, 0.06, 0.36], "900 K": [-0.37, -0.19, 0.01, 0.35]}, "conductivity_mass_in_electron_masses": {"300 K": [0.48, 0.49, 0.5, 0.57], "600 K": [0.5, 0.5, 0.51, 0.58], "900 K": [0.52, 0.52, 0.53, 0.59]}, "seebeck_mass_in_electron_masses": {"300 K": [0.87, 0.87, 0.89, 1.0], "600 K": [0.9, 0.9, 0.92, 0.99], "900 K": [0.93, 0.93, 0.94, 0.98]}, "highest_power_factor_over_relaxation_time_1e10_W_per_m_K2_s": {"300 K": 7.2, "600 K": 21, "900 K": 38}, "doping_at_that_power_factor_per_cm3": {"300 K": 8e+19, "600 K": 3e+20, "900 K": 4e+20}, "seebeck_coefficient_at_that_power_factor_microvolt_per_K": {"300 K": 128, "600 K": 123, "900 K": 135}, "gap_of_these_bands_eV": 1.25}, "ground_state": {"method": "r²SCAN+rVV10", "program": "dft", "energy_above_hull_meV_per_atom": 212, "magnetic_order": "none"}, "notes_on_the_results": {"notes": ["The bands have a gap of 1.25 eV, against a gap of 1.26 eV without spin–orbit coupling.", "Within 0.3 eV of their top, the valence bands have maxima at a point near k = (0.24, 0, 0) (2 valleys). Here k is in the reciprocal axes of the conventional cell. Valleys with a barrier of under 15 meV between them count as one.", "The undoped values hang on the gap, and the coefficient above all on the assumption that electrons and holes have the same relaxation time. At 600 and 900 K the two sets disagree even in its sign, so the bands alone don't settle it. At 600 and 900 K they hold only for a perfect crystal, since a real one's defects can outnumber so few carriers. At 600 K the coefficient can be tens of μV/K off, since the sums count no state over 18 kT from the Fermi level. At 300 K the gap is too wide for the sums to give them.", "The remaining notes are on the crystal's structure and ground state.", "Another structure of this formula, one built by analogy with a form of PbO, in space group Pca2_1, lies 42 meV per atom below the crystal."]}, "run_times": {"this_property": ["r²SCAN single point, 2 runs (4 atoms): 5 s (144 k-points) and 8 s (616 k-points) on 4 vCPUs (AMD EPYC).", "r²SCAN single point with band energies, 3 runs (4 atoms, 144 k-points): from 5 s (bands at 31 k-points) to 12 s (bands at 178 k-points) on 4 vCPUs (AMD EPYC), summing to 22 s.", "r²SCAN+SOC single point with band energies (4 atoms, 144 k-points, bands at 120 k-points): 31 s on 4 vCPUs (Intel Xeon).", "r²SCAN+SOC single point with band energies, 2 runs (4 atoms, 144 k-points): 5 s (bands at 221 k-points) and 6 s (bands at 216 k-points) on 16 vCPUs.", "BoltzTraP2, band interpolation and Boltzmann transport (4 atoms, 6 bands, 517 irreducible k-points): 14 s on 4 vCPUs (AMD EPYC).", "BoltzTraP2, band interpolation and search for valleys (4 atoms, 6 bands, 517 irreducible k-points): 11 s on 4 vCPUs (AMD EPYC).", "Together these used 9.0 vCPU-minutes."]}}